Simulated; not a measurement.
{"formula": "C10H4Br4N2", "space_group": "P-1", "property": "orbital make-up of the electronic states", "method": {"name": "r²SCAN+rVV10, with Löwdin's projections of the states", "program": "our DFT code", "known_error": "In our tests on 61 crystals, our DFT code and VASP agreed within 0.05 eV on a centre and 1 point on a share nine times in ten, but another choice of orbitals often changes a share by 10 to 60% of itself, and typically moves a centre by 0.1 eV, or by 0.3 for an early metal's d and 0.7 for a metal's p."}, "notes": ["Our DFT code projects the states on free atoms' orbitals, made orthogonal by Löwdin's method, and our own script averages over energy, so counts and shares are approximate.", "A shell's centre is the mean energy of the middle 80% of its filled states, over all its element's atoms, and its marks are the means around their 10% and 90% points. Its count includes its share of the bonds, so a formally empty shell has one too.", "What a shell has below the lowest energy that is counted, as in the 2s bands of N, O and F, is left out, so its count can be short.", "Energies are from the valence-band top, and states are counted down to −12 eV. A shell may have gaps between its marks, so its centre is a mean and needn't be a level. Weight in a distant band can pull a mark far out, and the centre too.", "The shares of the highest filled and the lowest empty state are means over any states that are degenerate with them. Those within 0.3 eV can differ, since a flatter band nearby can outweigh that state.", "The rest of the states lies in shells that aren't named, such as most elements' outer s, or in no orbital, as between the atoms.", "These states are calculated without spin–orbit coupling, which would split Br 4p.", "The remaining notes are on the crystal's structure and ground state.", "In a crystal of molecules, the gap in r²SCAN+rVV10 was typically 35 to 45% narrower than by G₀W₀ in our tests."], "values": {"filled_shells": {"C 2p": {"electrons_per_atom": 2.6, "centre_eV": -4.93, "lower_mark_eV": -9.5, "upper_mark_eV": -0.9}, "H 1s": {"electrons_per_atom": 0.7, "centre_eV": -5.6, "lower_mark_eV": -9.5, "upper_mark_eV": -3.0}, "N 2p": {"electrons_per_atom": 3.6, "centre_eV": -3.46, "lower_mark_eV": -9.4, "upper_mark_eV": -0.6}, "Br 4p": {"electrons_per_atom": 5.0, "centre_eV": -2.0, "lower_mark_eV": -5.3, "upper_mark_eV": -0.4}}, "shares_within_0.3_eV_of_the_valence_band_top_percent": {"Br 4p": 51, "C 2p": 42, "N 2p": 5, "the rest": 2}, "shares_within_0.3_eV_of_the_conduction_band_bottom_percent": {"C 2p": 65, "N 2p": 21, "Br 4p": 5, "the rest": 9}, "shares_of_the_highest_filled_state_percent": {"Br 4p": 50, "C 2p": 43, "N 2p": 6, "the rest": 1}, "shares_of_the_lowest_empty_state_percent": {"C 2p": 62, "N 2p": 22, "Br 4p": 5, "the rest": 10}}, "structure": {"cell": {"a": 7.388, "b": 7.887, "c": 10.969, "alpha": 96.4, "beta": 105.55, "gamma": 95.65}, "sites": [["C", "2i", 0.0032, 0.2118, 0.2624], ["C", "2i", 0.0268, 0.6343, 0.7867], ["C", "2i", 0.1298, 0.4683, 0.199], ["C", "2i", 0.1524, 0.9025, 0.7156], ["C", "2i", 0.1875, 0.1695, 0.2953], ["C", "2i", 0.188, 0.8937, 0.596], ["C", "2i", 0.2727, 0.028, 0.8098], ["C", "2i", 0.332, 0.2817, 0.2783], ["C", "2i", 0.4118, 0.1363, 0.7826], ["C", "2i", 0.4302, 0.1129, 0.6595], ["H", "2i", 0.2171, 0.0535, 0.3372], ["H", "2i", 0.4774, 0.2542, 0.3039], ["H", "2i", 0.4622, 0.8066, 0.3665], ["H", "2i", 0.5046, 0.2347, 0.855], ["N", "2i", 0.3032, 0.4285, 0.2303], ["N", "2i", 0.3207, 0.9913, 0.5674], ["Br", "2i", 0.0358, 0.7233, 0.4611], ["Br", "2i", 0.0978, 0.6786, 0.1321], ["Br", "2i", 0.2503, 0.0501, 0.978], ["Br", "2i", 0.2719, 0.5682, 0.8254]], "relaxed_in": "r²SCAN+rVV10", "starting_structure": "a measured one from the Crystallography Open Database"}, "ground_state": {"method": "r²SCAN+rVV10", "program": "our DFT code", "energy_above_hull_meV_per_atom": 313, "magnetic_order": "none"}, "run_times": {"this_property": ["Our DFT code, r²SCAN+rVV10 single point with density of states (40 atoms, 48 k-points, 336-point k-mesh for the density of states): 1.9 min on 16 vCPUs (AMD EPYC)."]}}